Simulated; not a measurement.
{"formula": "SrP7", "space_group": "P2_1/c", "property": "electric field gradients and quadrupole couplings", "method": {"name": "r²SCAN", "program": "dft", "known_error": "In our tests on 74 crystals, 83 quadrupole couplings of various elements lay typically 10% from the measured ones, and within 25% four times in five, though small ones can be far off."}, "notes": ["The gradients are for atoms at rest. Vzz is the tensor's principal value of largest size. A coupling is the size of eQVzz/h, for the isotope's tabulated quadrupole moment Q (Stone, IAEA, INDC(NDS)-0833, 2021). A site's number counts its element's sites in the structure's order.", "The remaining notes are on the crystal's structure and ground state.", "The gap in r²SCAN is typically 20 to 30% too narrow, by our tests."], "values": {"sites": {"Sr": {"Vzz_1e21_V_per_m2": 3.14, "asymmetry": 0.14, "Vzz_axis": "at 75° to its shortest bond (to P)", "isotope": "87Sr", "quadrupole_coupling_size_MHz": 23.1, "highest_NQR_line_MHz": 3.85}, "P1": {"Vzz_1e21_V_per_m2": -9.33, "asymmetry": 0.32}, "P2": {"Vzz_1e21_V_per_m2": -12.5, "asymmetry": 0.68}, "P3": {"Vzz_1e21_V_per_m2": -7.89, "asymmetry": 0.27}, "P4": {"Vzz_1e21_V_per_m2": -8.94, "asymmetry": 0.11}, "P5": {"Vzz_1e21_V_per_m2": -12.5, "asymmetry": 0.64}, "P6": {"Vzz_1e21_V_per_m2": -9.73, "asymmetry": 0.17}, "P7": {"Vzz_1e21_V_per_m2": -8.77, "asymmetry": 0.19}}}, "structure": {"cell": {"a": 10.847, "b": 5.758, "c": 13.675, "beta": 124.22}, "sites": [["Sr", "4e", 0.2475, 0.1066, 0.2868], ["P", "4e", 0.0003, 0.537, 0.9199], ["P", "4e", 0.0432, 0.2033, 0.8699], ["P", "4e", 0.2125, 0.0526, 0.0433], ["P", "4e", 0.2157, 0.7053, 0.975], ["P", "4e", 0.3708, 0.5936, 0.277], ["P", "4e", 0.4119, 0.5638, 0.1378], ["P", "4e", 0.4167, 0.2163, 0.0708]], "relaxed_in": "r²SCAN", "starting_structure": "a guess, made by putting other elements into another crystal's structure, and relaxing or resizing it with learned potentials"}, "ground_state": {"method": "r²SCAN", "program": "dft", "energy_above_hull_meV_per_atom": 0, "magnetic_order": "none"}, "notes_on_the_results": {"notes": ["Among the atoms of Sr, Vzz lies along 2 different directions."]}, "run_times": {"this_property": ["r²SCAN single point with electric field gradients (32 atoms, 60 k-points): 14 s on 16 vCPUs (AMD EPYC)."]}}